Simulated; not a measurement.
{"formula": "YAg", "space_group": "Pm-3m", "property": "relaxed structure and ground state", "method": {"name": "HSEsol", "program": "dft", "in_general": "The crystal is relaxed with density functional theory in a plane-wave PAW code, using HSEsol, a hybrid of PBEsol with a quarter of exact exchange at short range, with spin. DFT starts from a learned potential's guess (PET-MAD or PET-OMat) where that lies near the starting structure, and from the starting structure too where the guess goes far. A few collinear magnetic orders are tried wherever a moment survives, and the relaxation keeps the starting symmetry unless such an order lowers it. All this is at 0 K, for perfectly ordered crystals, without zero-point energy, spin–orbit coupling, a Hubbard U or long-range dispersion forces. Here r²SCAN relaxes each crystal first and searches its magnetic orders. HSEsol then relaxes it again on a coarser k-mesh, and its energy is corrected to the usual mesh by the change that r²SCAN shows between the two. In HSE06, where we tested it, that leaves an error of about 2 meV per atom in an insulator, and up to 20 in a metal. Where both functionals give a crystal no moments and a gap of over 0.15 eV, and r²SCAN shows that the coarser mesh displaces its structure, that is corrected in the same way.", "caveats": ["HSEsol keeps HSE06's screening length, which HSE06's authors chose partly by its agreement with 13 solids' measured band gaps."]}, "notes": ["HSEsol began from r²SCAN's result, and ran on a coarser k-mesh. Its energy is corrected to the usual mesh by the change that r²SCAN shows between the two, which in a metal leaves it uncertain by 5 to 20 meV per atom."], "values": {"volume_Å3_per_atom": 23.35, "density_g_per_cm3": 7.0, "formation_energy_eV_per_atom": -0.34, "band_gap_eV": 0.0, "magnetic_order": "none"}, "structure": {"cell": {"a": 3.601}, "sites": [["Y", "1a", 0, 0, 0], ["Ag", "1b", 0.5, 0.5, 0.5]], "relaxed_in": "HSEsol", "starting_structure": "a measured one from the Crystallography Open Database", "before_relaxation": {"space_group": "Pm-3m", "cell": {"a": 3.61}, "sites": [["Y", "1a", 0, 0, 0], ["Ag", "1b", 0.5, 0.5, 0.5]]}}, "measured": ["Measured at an unlisted temperature: a = 3.610 Å (IMD special report series 10, 303, 1964; COD 1509564). The relaxed volume is 0.8% smaller."], "notes_on_the_results": {"notes": ["Relaxed YAg: space group Pm-3m, 2 atoms in the primitive cell, 23.35 Å³ per atom, 7.00 g/cm³", "Neighbours: Y has 8 Ag at 3.12 Å and 6 Y at 3.60 Å. Ag has 8 Y at 3.12 Å and 6 Ag at 3.60 Å.", "Formation energy: −0.340 eV per atom, from hcp Y (space group P6_3/mmc, ferromagnetic in the lowest state that our search found in HSEsol, unlike the real metal) and fcc Ag (space group Fm-3m).", "Magnetism: no moments. No lower state with moments came from a search in r²SCAN.", "r²SCAN had relaxed the crystal to 23.82 Å³ per atom.", "Band gap (HSEsol): none, so it is a metal."]}, "run_times": {"this_calculation": ["r²SCAN single point, 10 runs: from 1 s (2 atoms, 1,024 k-points, light settings) to 12 s (4 atoms, 512 k-points, spin-polarised, light settings) on 4 vCPUs, summing to 51 s.", "r²SCAN relaxation, 2 runs (2 atoms, 4 steps): 6 s (2,048 k-points) and 7 s (4,394 k-points) on 4 vCPUs (AMD EPYC).", "HSEsol relaxation (2 atoms, 11×11×11 k-mesh, 4 steps): 99 s on 16 vCPUs (Intel Xeon).", "Together these used 31 vCPU-minutes."]}}